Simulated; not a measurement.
{"formula": "PbNi(SO4)2", "space_group": "C2/m", "property": "Bader charges", "method": {"name": "r²SCAN+U (U = 2.4 eV on Ni), with Bader's analysis of the density", "program": "our DFT code", "known_error": "In our tests on over 100 crystals, our DFT code's and VASP's mean charges of an element differed by 0.01 e in the median, and by about 0.3 e at most, in perchlorates, where our DFT code's match a calculation with all the electrons."}, "notes": ["A Bader charge is not an oxidation state: in a salt it's usually smaller, and in an alloy it also counts how the atoms share the space.", "Our own script averages the atoms' charges, and gives any maximum of the density on a bond between two like atoms of a non-metal or metalloid to those atoms.", "The values leave out spin–orbit coupling.", "The remaining notes are on the crystal's structure and ground state.", "In our tests on oxides of divalent Mn or Ni, the gap in r²SCAN with a U was mostly too narrow, by up to 1.8 eV.", "With spin–orbit coupling a gap in r²SCAN+U is usually too narrow, so it needn't be nearer the real one than the gap without.", "r²SCAN+U can choose the wrong magnetic order, or give one to a crystal that really has none."], "values": {"mean_charges_e": {"Pb": 1.61, "Ni": 1.48, "S": 4.09, "O": -1.41}, "mean_basin_volumes_Å3": {"Pb": 21.7, "Ni": 8.7, "S": 3.5, "O": 14.6}}, "structure": {"cell": {"a": 8.098, "b": 5.214, "c": 7.424, "beta": 94.11}, "sites": [["Pb", "2a", 0, 0, 0], ["Ni", "2c", 0, 0, 0.5], ["S", "4i", 0.3704, 0, 0.7145], ["O", "4i", 0.245, 0, 0.5648], ["O", "4i", 0.3049, 0, 0.8959], ["O", "8j", 0.0226, 0.2673, 0.2961]], "relaxed_in": "r²SCAN+U (U = 2.4 eV on Ni)", "starting_structure": "a calculated one from the Alexandria database"}, "ground_state": {"method": "r²SCAN+U", "program": "our DFT code", "energy_above_hull_meV_per_atom": 7, "magnetic_order": "antiferromagnetic"}, "run_times": {"this_property": ["Our DFT code, r²SCAN+U single point with Bader charges (24 atoms, 128 k-points, spin-polarised): 36 s on 16 vCPUs (AMD EPYC)."]}}